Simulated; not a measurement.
{"formula": "CeMgTl", "space_group": "P-62m", "property": "a calculation that gave no result", "of": {"calculation": "magnetocrystalline anisotropy", "settings": {"functional": "r2SCAN", "self-consistent": false}}, "method": {"name": "magnetocrystalline anisotropy, for the crystal as relaxed in r²SCAN", "program": "dft"}, "notes": ["The remaining notes are on the crystal's structure and ground state.", "r²SCAN leaves the 4f electron of trivalent Ce at the Fermi level, which can make an insulator a metal. A partly filled 4f shell has several states in r²SCAN, and a calculation can end in one that is up to 0.1 eV per atom above the lowest.", "r²SCAN can give a metal moments that are too large, or that the real one lacks, and can choose the wrong order."], "structure": {"cell": {"a": 7.777, "c": 4.794}, "sites": [["Ce", "3f", 0.4262, 0, 0], ["Mg", "3g", 0.7584, 0, 0.5], ["Tl", "1a", 0, 0, 0], ["Tl", "2d", "1/3", "2/3", 0.5]], "relaxed_in": "r²SCAN", "starting_structure": "a measured one from the Crystallography Open Database"}, "ground_state": {"method": "r²SCAN", "program": "dft", "energy_above_hull_meV_per_atom": 0, "magnetic_order": "antiferromagnetic"}, "notes_on_the_results": {"notes": ["The anisotropy is not settled, since the spins' response to spin–orbit coupling could not be solved.", "The remaining notes are on the crystal's structure and ground state.", "Spin–orbit coupling takes the ground state's density of states at the Fermi level from 0.06 to 0.09 per eV per atom."]}, "run_times": {"this_calculation": ["r²SCAN single point with force-theorem magnetic anisotropy, stopped by an error (18 atoms, 100 k-points, spin-polarised): 2.7 min on 16 vCPUs (AMD EPYC)."]}}